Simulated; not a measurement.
{"formula": "Pt2HfGe", "space_group": "Cmcm", "property": "optical response and colour of a metal", "method": {"name": "r²SCAN", "program": "dft", "known_error": "In our tests on 21 metals, its reflectance near 633 nm missed the measured one by 4 percentage points in the median, but by 19 to 28 in copper, TiN and AuAl₂, and in an earlier test by 38 in VN."}, "notes": ["The spectrum is that of independent particles, without local fields or spin–orbit coupling. The free electrons' damping isn't calculated, but taken as 0.1 eV. The transitions between bands are smeared by 0.1 eV, and their lifetimes, which would smooth peaks and dips, are left out.", "A reflectance is a flat surface's at normal incidence, and the colour is that of its mirror reflection in daylight. They and ε are means over polarisations. The film is free-standing and has that mean ε, and the sunlight is AM1.5G. The sphere is far smaller than the wavelength, and a value for a range is a mean over photon energy.", "The lowest plasmon is taken as the first energy at which ε₁ rises through zero with an ε₂ under 2, or under 5 if that zero is sharp. The strongest peak of energy loss can lie far higher. Over 8 eV ε₁ often grazes zero, so the plasmon can be many eV wide, and another zero could have counted. Its energy hasn't been tested against measurement."], "structure": {"cell": {"a": 3.807, "b": 10.031, "c": 6.976}, "sites": [["Pt", "8f", 0, 0.1305, 0.0491], ["Hf", "4c", 0, 0.4509, 0.25], ["Ge", "4c", 0, 0.7331, 0.25]], "relaxed_in": "r²SCAN", "starting_structure": "a guess, made by putting other elements into a known structure and scaling its cell"}, "values": {"unscreened_plasma_energy_of_free_electrons_eV": 4.02, "least_unscreened_plasma_energy_over_polarisations_eV": 2.57, "polarisation_of_plasmon_and_onset": "along a", "lowest_plasmon_eV": 17.59, "interband_onset_eV": null, "reflectance_percent": {"450 nm": 50, "550 nm": 50, "633 nm": 48, "650 nm": 47}, "permittivity_at_633_nm": {"ε1": 15, "ε2": 20}, "interband_ε2": {"0.5 eV": 16, "0.75 eV": 15, "1 eV": 13, "1.25 eV": 11, "1.5 eV": 15, "2 eV": 20, "3 eV": 16, "5 eV": 10}, "colour_CIELAB": {"L*": 76, "a*": -2, "b*": 0, "C*": 2}, "sunlight_absorbed_by_an_opaque_piece_percent": 50, "daylight_through_a_10_nm_film_percent": 20, "width_of_hyperbolic_range_eV": 0.25, "absorption_of_a_small_sphere_in_water_um2_per_um3": {"400 to 700 nm": 9.9, "700 to 1350 nm": 5.5}, "mean_interband_ε2_from_800_to_2500_nm": 14}, "ground_state": {"method": "r²SCAN", "program": "dft", "energy_above_hull_meV_per_atom": 100, "magnetic_order": "none"}, "notes_on_the_results": {"notes": ["The free electrons' plasma energy is 4.02 eV (4.7 along a, 2.6 along b and 4.4 along c). The plasmon is given for light polarised along a, where the crystal conducts best. That polarisation's ε₁ first rises through zero at 1.12 eV, but with an ε₂ of 9.3 that is too damped to count as a plasmon. The lowest zero that is sharp, or has little loss, is the plasmon at 17.59 eV.", "Up to 8 eV, the mean ε₂ of the transitions between bands has a local peak of 24 at 2.4 eV. For light polarised along a, the ε₂ of the transitions between bands is already over 1 at 0.3 eV, the lowest energy that is looked at, so no onset is given. A clear window, in which it stays under 1 just above the plasmon, is looked for only where the plasmon lies under 5 eV.", "At 633 nm, by axis, ε is 11 + 13i along a, 17 + 30i along b and 16 + 17i along c. Depending on the polarisation, it reflects 42% along a, 56% along b and 47% along c, a contrast of 14 points.", "Between 0.5 and 5 eV, a small sphere of it in water absorbs with its most prominent peak at 1.08 eV, where its cross-section for each volume is 7.7 μm² per μm³ and ε is −1.9 + 9.8i for the polarisation that absorbs most. By 5 eV that cross-section has risen further, to 43. The sphere's plasmon needs ε₁ near −3.5 and a small ε₂.", "From 0.64 eV to 0.89 eV the crystal is hyperbolic: ε₁ is negative for one polarisation and positive for another, and in both larger in size than ε₂. The loss matters least at 0.76 eV, where ε is −24 + 18i along a, 21 + 18i along b and −19 + 19i along c. Its lower end is set by the positive ε₁, and just beyond it ε is 16 + 16i along b. Its upper end is set by the negative ε₁, and just beyond it ε is −13 + 13i along a."]}, "run_times": {"this_property": ["r²SCAN single point with independent-particle optics (8 atoms, 540 k-points, 270-point k-mesh for the optics, 149 bands, k·p interpolation between the k-points): 83 s on 4 vCPUs (AMD EPYC)."]}}